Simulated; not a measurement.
{"formula": "Nb4N5", "space_group": "I4/m", "property": "optical response and colour of a metal", "method": {"name": "r²SCAN", "program": "dft", "known_error": "In our tests on 21 metals, its reflectance near 633 nm missed the measured one by 4 percentage points in the median, but by 19 to 28 in copper, TiN and AuAl₂, and in an earlier test by 38 in VN."}, "notes": ["The spectrum is that of independent particles, without local fields or spin–orbit coupling. The free electrons' damping isn't calculated, but taken as 0.1 eV. The transitions between bands are smeared by 0.1 eV, and their lifetimes, which would smooth peaks and dips, are left out.", "A reflectance is a flat surface's at normal incidence, and the colour is that of its mirror reflection in daylight. They and ε are means over polarisations. The film is free-standing and has that mean ε, and the sunlight is AM1.5G. The sphere is far smaller than the wavelength, and a value for a range is a mean over photon energy.", "The lowest plasmon is taken as the first energy at which ε₁ rises through zero with an ε₂ under 2, or under 5 if that zero is sharp. The strongest peak of energy loss can lie far higher. Over 8 eV ε₁ often grazes zero, so the plasmon can be many eV wide, and another zero could have counted. Its energy hasn't been tested against measurement."], "structure": {"cell": {"a": 6.884, "c": 4.275}, "sites": [["Nb", "8h", 0.105, 0.2834, 0], ["N", "2a", 0, 0, 0], ["N", "8h", 0.1922, 0.5929, 0]], "relaxed_in": "r²SCAN", "starting_structure": "a measured one from the Crystallography Open Database"}, "values": {"unscreened_plasma_energy_of_free_electrons_eV": 5.05, "least_unscreened_plasma_energy_over_polarisations_eV": 2.9, "polarisation_of_plasmon_and_onset": "along c", "lowest_plasmon_eV": 15.5, "interband_onset_eV": 0.62, "reflectance_percent": {"450 nm": 39, "550 nm": 61, "633 nm": 66, "650 nm": 67}, "permittivity_at_633_nm": {"ε1": -6.8, "ε2": 25}, "interband_ε2": {"0.5 eV": 1.1, "0.75 eV": 6.7, "1 eV": 14, "1.25 eV": 25, "1.5 eV": 30, "2 eV": 23, "3 eV": 6.2, "5 eV": 8.4}, "plasmonic_quality_−ε1/ε2_at_633_nm": 0.27, "colour_CIELAB": {"L*": 82, "a*": -1, "b*": 20, "C*": 20}, "sunlight_absorbed_by_an_opaque_piece_percent": 39, "daylight_through_a_10_nm_film_percent": 27, "width_of_hyperbolic_range_eV": 0.69, "absorption_of_a_small_sphere_in_water_um2_per_um3": {"400 to 700 nm": 25, "700 to 1350 nm": 3.0}, "mean_interband_ε2_from_800_to_2500_nm": 16}, "ground_state": {"method": "r²SCAN", "program": "dft", "energy_above_hull_meV_per_atom": 26, "magnetic_order": "none"}, "notes_on_the_results": {"notes": ["The free electrons' plasma energy is 5.05 eV (2.9 across c and 7.7 along c). The plasmon is given for light polarised along c, where the crystal conducts best. That polarisation's ε₁ first rises through zero at 2.66 eV, but with an ε₂ of 3.3 that is too damped to count as a plasmon. With such a loss a zero counts only if its width is under a fifth of its energy, and this one's is 0.84 eV. The lowest zero that is sharp, or has little loss, is the plasmon at 15.50 eV.", "Up to 8 eV, the mean ε₂ of the transitions between bands has local peaks of 30 at 1.5 eV and 10 at 6.1 eV. For light polarised along c, the ε₂ of the transitions between bands first reaches 1 at 0.62 eV. A clear window, in which it stays under 1 just above the plasmon, is looked for only where the plasmon lies under 5 eV.", "At 633 nm, depending on the polarisation, it reflects 66% across c and 68% along c, a contrast of 3 points by the unrounded values.", "Between 0.5 and 5 eV, a small sphere of it in water absorbs with its most prominent peak at 2.65 eV, where its cross-section for each volume is 32 μm² per μm³ and ε is −0.11 + 3.4i for the polarisation that absorbs most. The sphere's plasmon needs ε₁ near −3.5 and a small ε₂.", "From 0.54 eV to 1.23 eV the crystal is hyperbolic: ε₁ is negative for one polarisation and positive for another, and in both larger in size than ε₂. The loss matters least at 0.68 eV, where ε is 23 + 7.6i across c and −112 + 20i along c. Its lower end is set by the positive ε₁, where ε is 5.5 + 6.9i across c. Its upper end is set by the positive ε₁, where ε is 35 + 36i across c."]}, "run_times": {"this_property": ["r²SCAN single point with independent-particle optics (9 atoms, 640 k-points, 54 empty bands): 19 min on 4 vCPUs (Intel Xeon)."]}}